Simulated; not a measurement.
{"formula": "BiSb", "space_group": "R3m", "property": "relaxed structure and formation energy", "method": {"name": "r²SCAN+rVV10", "program": "dft", "known_error": "On layered crystals in our tests, it missed measured formation enthalpies by 0.08 eV per atom and volumes by 1.9% on average. Its competing phases and elements may have used one too. Put on one zero, their energies agreed within 0.13 meV per atom in nine of ten, but about one magnetic run in fifty ended in another state."}, "notes": ["A learned potential took the relaxation's first steps, and DFT finished it. No distortion of lower symmetry was looked for, except any that an order of spins or orbitals brings, so the crystal may be unstable against one.", "The hull is built from a list of measured and predicted phases of these elements, in the same method. Most of those were relaxed by a learned potential and then loosely by DFT, which in a few left the potential's cell as it was.", "Without spin–orbit coupling, which lowers free atoms of Tl, Pb, Bi and Po, the cohesive energy is too high.", "The formation energy is relative to rhombohedral Bi and rhombohedral Sb.", "Our list of phases has no other structure of this formula, so none was compared.", "The relaxed crystal is itself among the listed phases, one from the Materials Project."], "caution": "Some of these results are doubtful; see the notes after them.", "values": {"formation_energy_eV_per_atom": -0.01, "energy_above_hull_meV_per_atom": 0, "cohesive_energy_eV_per_atom": 2.68, "band_gap_eV": 0.0, "states_at_fermi_level_per_eV_per_atom": 0.02, "unenhanced_sommerfeld_coefficient_mJ_per_K2_per_mol_of_atoms": 0.05, "density_g_per_cm3": 8.26, "volume_Å3_per_atom": 33.23, "magnetic_order": "none", "formation_energy_with_spin_orbit_eV_per_atom": 0.023, "band_gap_with_spin_orbit_eV": 0.0, "states_at_fermi_level_with_spin_orbit_per_eV_per_atom": 0.04, "dimensions_of_bonding": 2, "is_polar": true, "nearest_neighbours_Å": {"Bi–Sb": 3.0}, "neighbours": {"Bi": "6 Sb (3 at 3.00 and 3 at 3.47 Å) [octahedron, uneven bonds, angles 79 to 95°]", "Sb": "6 Bi (3 at 3.00 and 3 at 3.47 Å) [octahedron, uneven bonds, angles 79 to 95°]"}, "lowest_mixture_of_other_formulas": [{"formula": "Bi5Sb7", "space_group": "Cm", "share_of_atoms": 0.5, "formation_energy_eV_per_atom": -0.007, "structure_is_by_analogy": true}, {"formula": "Bi7Sb5", "space_group": "Cm", "share_of_atoms": 0.5, "formation_energy_eV_per_atom": -0.006, "structure_is_by_analogy": true}], "energy_above_that_mixture_meV_per_atom": -4}, "measured": ["Measured on SbBi (R-3m): density 8.392 g/cm³ (284.15 K, specific gravity of Bi-Sb alloy)."], "structure": {"cell": {"a": 4.433, "c": 11.715}, "sites": [["Bi", "3a", 0, 0, 0], ["Sb", "3a", 0, 0, 0.4665]], "relaxed_in": "r²SCAN+rVV10", "before_relaxation": {"source": "a calculated one from the Materials Project", "space_group": "R3m", "cell": {"a": 4.453, "c": 11.925}, "sites": [["Bi", "3a", 0, 0, 0], ["Sb", "3a", 0, 0, 0.4639]]}}, "notes_on_the_results": {"notes": ["Its filled and empty bands overlap or come close between the points of the k-mesh that was tried first. So its energy is from a series of denser meshes, the last two of which agree within 1 meV per atom.", "The values with spin–orbit coupling rest on a further run, with no atom moved. All the others leave it out. In our tests on four compounds of Pb, formation energies lay 0.12 eV per atom below measured enthalpies on average without the coupling, and 0.03 below with it. The states vary steeply with energy near the Fermi level, so their average can be far from the density at that level itself.", "The states at the Fermi level are averaged over about 0.1 eV. Its bands overlap so little that this average may be what gives it most of them, so they and the Sommerfeld coefficient are only rough.", "The strongest bonds, judged by their lengths, form layers, and the shortest contact between those is Bi–Sb at 3.47 Å.", "No moments survive from a start with parallel spins.", "Any gap is under 0.05 eV, as the valence and conduction bands touch or nearly do. They are at most 0.03 eV apart.", "With spin–orbit coupling it has no gap, as the valence and conduction bands overlap by at least 0.07 eV.", "Its bands, in r²SCAN+rVV10, touch or overlap only slightly, and that functional can close a real gap."]}, "run_times": {"relaxation_and_ground_state": ["r²SCAN+rVV10 single point, 4 runs (2 atoms): from 4 s (5×5×5 k-mesh, spin-polarised) to 80 s (21×21×21 k-mesh) on 4 vCPUs, summing to 1.7 min.", "r²SCAN+rVV10 relaxation, 4 runs (2 atoms): from 10 s (320 k-points, 8 steps) to 2.4 min (21×21×21 k-mesh, 6 steps) on 4 vCPUs (Intel Xeon), summing to 3.1 min.", "r²SCAN+rVV10 single point with band energies, 11 runs (2 atoms): from 5 s (7×7×7 k-mesh, bands at 41 k-points) to 58 s (9×9×9 k-mesh, bands at 1,174 k-points) on 4 vCPUs, summing to 2.6 min.", "r²SCAN+rVV10 single point with density of states (2 atoms, 13×13×13 k-mesh): 30 s on 4 vCPUs (Intel Xeon).", "r²SCAN+rVV10+SOC single point with density of states (2 atoms, 13×13×13 k-mesh): 50 s on 4 vCPUs (Intel Xeon).", "r²SCAN+rVV10+SOC single point with band energies (2 atoms, 13×13×13 k-mesh, bands at 11 k-points): 57 s on 4 vCPUs (Intel Xeon).", "Together these used 39 vCPU-minutes."]}}